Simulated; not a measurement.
{"material": "amorphous SiO₂/largely crystalline HfO₂ with an oxide layer of 75% Ge and 25% Dy", "family": "dipole layers between amorphous silica and largely crystalline hafnia", "design": {"dopant": "Dy", "codopant": "Ge", "share": 75}, "added_cations_1e14_per_cm2": {"Dy": 1.81, "Ge": 5.44}, "method": "Learned potentials made this structure. NEP89 quenched the two films, and PET-MAD relaxed them, and then, with every mass set to 25 u, melted the middle of the stack at 5000 K, held it at 3200 K for 4.5 ps, cooled it to 1400 K in 9 ps and then to 100 K, and relaxed it. r²SCAN in our DFT code at 500 eV (PAW, Γ point, dipole correction) then relaxed it for up to 12 steps, towards 0.12 eV/Å. Atoms tagged 0 stayed where the potentials put them, and those tagged 2 moved as one body. The undoped stacks' and crystalline oxides' values were calculated beforehand in our DFT code, with the same PAW files. A threshold shift is the vacuum step of a blank, which is the same stack with a layer of HfO₂, less this stack's. The learned potential is poor for open 4f shells, so it melted Y in place of Dy, and only the DFT relaxation tells the two apart. There Dy is trivalent, with its 4f electrons held in the core, so their levels are left out of the gap.", "check_against_measurements": "This method missed its check: for six elements, differences between mean shifts were 0.32 V off, where 0.25 was allowed and predicting no change gives 0.44. That supports a large change's direction, and not its size. The other quantities are unchecked. Measured with Dy alone, in other stacks: about −0.25 V from a 1 nm cap, of which an unknown share reached the interface (Van Elshocht et al., Journal of Vacuum Science and Technology B 27, 209, 2009). No measured shift was compared for Ge.", "limits": "There is no silicon channel, gate metal or fixed charge, and the layer was put at the interface by hand. The potentials have no explicit long-range electrostatics. PET-MAD's energies favour large dipoles more than r²SCAN's do, so it probably exaggerates differences between layers. The slab's free faces can set its gap. The melt's height is fixed by an assumed volume for each oxide, which the added thickness mostly repeats.", "note": "This is one small glass. Its step scatters from glass to glass by 0.6 to 1.2 V, depending on the layer, so only the mean of many is a prediction. A state's shares are as our DFT code divides it among the atoms, and another division would give other shares.", "caution": "Some of these results are doubtful; see the notes after them.", "zero_of_the_shifts": "The blank only adds HfO₂ to HfO₂, which should shift nothing, yet its vacuum step lies 0.26 ± 0.05 V from that of the stack with no layer, for an unknown cause. So the zero of these shifts is unsure by about that much, and those from the blank were mostly more negative than the measured ones. This layer's mean shift is negative from the blank and positive from the stack with no layer, so the calculation doesn't show which way it moves a threshold.", "threshold_shift_of_all_cells_V": {"mean": -0.14, "standard_error": 0.072, "cells": 127, "mean_from_the_stack_with_no_layer": 0.128}, "r2SCAN": {"vacuum_step_hafnia_less_silica_eV": -2.183, "slab_gap_eV": 3.947, "highest_filled_state_shares": {"O": 0.96, "Si": 0.02, "Hf": 0.0, "Dy": 0.01, "Ge": 0.0}, "lowest_empty_state_shares": {"O": 0.38, "Si": 0.0, "Hf": 0.61, "Dy": 0.0, "Ge": 0.0}, "threshold_shift_V": 0.845, "largest_force_left_eV_per_angstrom": 0.082, "dopants": {"Dy": {"effective_coordination_number": 5.33, "oxygen_bond_angstrom": 2.178, "share_of_its_oxygens_on_Si": 0.27, "share_of_its_oxygens_on_Hf": 0.64}, "Ge": {"effective_coordination_number": 3.97, "oxygen_bond_angstrom": 1.757, "share_of_its_oxygens_on_Si": 0.39, "share_of_its_oxygens_on_Hf": 0.57}}, "Si_O_Si_bridges": 40, "oxygens_on_one_Si": 16, "O_O_bonds": 0}, "structure_from_the_learned_potentials": {"cell_angstrom": [10.5, 10.5, 30.0], "elements": "O Si O O O O Si O O O Si O O O Si O O Si O Si O Si O O O Si O Si Si O Si Si O O O O Si O O O O O Si O O O O O Si Si Si Si O O O O O O O O Si O O Si Si Si O O Si O Si O Hf O O O Hf Hf Hf O O O Hf Hf O O O Hf Hf O O Hf O O O O Hf O O Hf Hf Hf O O O O O O Hf O Hf O O O O O Hf O Hf Hf O Hf O Hf O O O O O O Hf O Hf O O O O O Hf Hf O O O O Dy O O Ge Dy O O O O O O O O Ge O O O Ge O O Ge Ge Ge", "tags": "10101111011001011011101010001011110111000010000100101010010000010110110022222221112212211212111112211222112221112121212121212121221122121211121111111111111111111111111", "positions_angstrom": [[6.838, 3.119, 13.787], [9.276, 6.598, 9.104], [1.447, 9.584, 10.655], [2.996, 5.014, 5.387], [9.407, 2.834, 13.067], [7.778, 6.998, 13.009], [6.05, 9.636, 18.525], [9.198, 10.464, 10.267], [1.563, 6.036, 7.118], [8.873, 6.427, 10.642], [0.149, 0.015, 11.093], [9.256, 2.443, 7.672], [2.486, 1.594, 9.112], [7.626, 5.187, 15.863], [8.118, 1.306, 7.561], [5.603, 6.728, 14.552], [3.338, 5.534, 12.166], [5.619, 5.34, 8.658], [3.987, 9.679, 11.794], [3.021, 9.15, 10.593], [1.641, 5.883, 20.607], [3.418, 9.474, 7.641], [4.1, 3.114, 12.861], [8.483, 7.932, 8.586], [0.794, 0.979, 15.07], [4.455, 5.193, 6.09], [5.246, 6.572, 5.728], [1.819, 4.564, 6.454], [0.92, 2.322, 15.857], [4.248, 5.209, 7.748], [5.491, 10.128, 12.269], [1.483, 2.558, 9.932], [1.698, 3.808, 13.324], [2.399, 3.532, 10.83], [0.328, 7.123, 9.05], [3.241, 7.517, 10.498], [6.24, 7.469, 13.246], [5.055, 5.386, 10.157], [0.644, 3.569, 8.959], [4.739, 2.2, 7.804], [10.146, 8.079, 6.676], [4.772, 8.794, 7.065], [8.58, 5.913, 12.122], [6.522, 4.073, 8.139], [7.016, 1.912, 6.527], [3.622, 9.763, 9.244], [6.17, 6.789, 8.186], [6.55, 10.166, 11.004], [5.922, 2.996, 7.048], [5.887, 7.631, 6.812], [7.716, 0.653, 10.429], [8.675, 8.676, 7.16], [10.277, 10.071, 12.556], [8.685, 10.321, 7.209], [0.593, 1.59, 10.868], [0.257, 4.085, 6.351], [2.465, 3.141, 6.976], [6.802, 10.484, 17.371], [2.119, 8.528, 7.494], [7.323, 1.287, 8.975], [10.026, 3.853, 7.805], [3.101, 0.407, 6.908], [5.366, 3.873, 5.788], [4.223, 6.401, 11.139], [0.922, 7.451, 7.557], [7.873, 3.043, 12.542], [7.688, 1.92, 11.44], [9.201, 5.213, 8.205], [2.917, 3.986, 12.275], [5.421, 7.108, 11.925], [3.167, 1.871, 7.656], [7.318, 8.254, 6.322], [9.757, 2.467, 23.083], [8.402, 9.471, 24.544], [3.151, 5.967, 24.554], [8.402, 5.966, 24.545], [9.77, 5.966, 23.077], [7.1, 4.214, 24.183], [9.77, 9.468, 23.075], [9.53, 6.017, 21.014], [2.605, 5.986, 16.382], [9.314, 3.985, 18.81], [1.855, 7.716, 24.184], [7.107, 7.717, 24.175], [1.74, 2.32, 20.608], [8.343, 0.731, 22.593], [5.952, 2.469, 24.612], [2.687, 4.223, 20.434], [3.6, 7.654, 16.931], [3.094, 4.209, 22.602], [9.97, 5.613, 12.959], [1.847, 0.719, 24.191], [7.532, 6.324, 19.62], [9.646, 8.425, 15.822], [5.037, 5.83, 17.014], [5.409, 1.02, 13.0], [3.337, 4.317, 17.12], [0.699, 2.467, 24.613], [5.622, 4.215, 22.799], [9.056, 4.094, 16.77], [3.188, 0.504, 20.402], [4.517, 5.967, 23.081], [0.374, 4.214, 22.8], [5.962, 5.972, 24.603], [2.52, 2.534, 16.23], [9.369, 2.522, 20.871], [3.106, 7.719, 22.599], [5.621, 0.721, 22.799], [4.505, 2.468, 23.09], [2.111, 0.66, 18.441], [0.656, 9.675, 18.78], [4.256, 6.096, 21.037], [5.963, 9.466, 24.605], [4.817, 3.965, 15.296], [5.632, 7.719, 22.787], [1.745, 3.872, 18.536], [7.1, 0.72, 24.182], [6.803, 1.574, 19.794], [4.517, 9.469, 23.083], [0.318, 2.553, 19.173], [3.143, 2.47, 24.572], [8.647, 7.749, 20.368], [8.344, 4.208, 22.595], [8.318, 4.484, 20.438], [0.71, 5.971, 24.608], [4.642, 0.052, 18.807], [3.151, 9.47, 24.555], [4.326, 2.362, 20.757], [0.373, 0.721, 22.8], [3.092, 0.731, 22.604], [2.716, 7.509, 20.647], [5.257, 1.422, 15.562], [1.849, 4.214, 24.19], [8.394, 2.469, 24.562], [7.175, 9.39, 19.758], [0.384, 7.718, 22.79], [1.718, 9.383, 20.371], [8.357, 7.719, 22.59], [8.367, 0.648, 20.457], [3.717, 0.847, 17.026], [9.539, 9.502, 20.982], [0.709, 9.464, 24.606], [9.83, 0.684, 19.015], [4.701, 2.492, 17.902], [9.716, 10.124, 14.53], [7.959, 0.697, 14.89], [6.104, 9.063, 13.374], [5.219, 2.457, 14.021], [5.45, 6.235, 19.186], [1.416, 8.343, 17.37], [7.596, 2.687, 16.896], [4.173, 9.411, 21.045], [3.635, 9.555, 16.296], [4.032, 4.562, 19.012], [5.603, 8.204, 17.946], [6.422, 4.147, 19.827], [9.777, 8.089, 18.693], [10.359, 7.46, 17.013], [7.779, 4.531, 11.901], [10.123, 5.79, 16.984], [3.432, 7.386, 18.838], [0.028, 4.07, 13.509], [0.087, 3.708, 15.257], [10.46, 2.391, 17.162], [5.517, 2.703, 19.442], [5.939, 5.315, 15.56], [6.997, 1.239, 16.168]]}, "structure_after_r2SCAN": {"cell_angstrom": [10.5, 10.5, 30.0], "elements": "O Si O O O O Si O O O Si O O O Si O O Si O Si O Si O O O Si O Si Si O Si Si O O O O Si O O O O O Si O O O O O Si Si Si Si O O O O O O O O Si O O Si Si Si O O Si O Si O Hf O O O Hf Hf Hf O O O Hf Hf O O O Hf Hf O O Hf O O O O Hf O O Hf Hf Hf O O O O O O Hf O Hf O O O O O Hf O Hf Hf O Hf O Hf O O O O O O Hf O Hf O O O O O Hf Hf O O O O Dy O O Ge Dy O O O O O O O O Ge O O O Ge O O Ge Ge Ge", "tags": "10101111011001011011101010001011110111000010000100101010010000010110110022222221112212211212111112211222112221112121212121212121221122121211121111111111111111111111111", "positions_angstrom": [[6.868, 3.148, 13.87], [9.276, 6.598, 9.104], [1.44, 9.622, 10.703], [2.996, 5.014, 5.387], [9.407, 2.88, 13.159], [7.815, 7.1, 12.996], [6.141, 9.834, 18.744], [9.167, 10.486, 10.376], [1.563, 6.036, 7.118], [8.892, 6.413, 10.646], [0.144, 0.061, 11.158], [9.256, 2.443, 7.672], [2.486, 1.594, 9.112], [7.703, 5.316, 16.013], [8.118, 1.306, 7.561], [5.716, 6.824, 14.64], [3.292, 5.548, 12.152], [5.619, 5.34, 8.658], [3.966, 9.778, 11.819], [3.021, 9.2, 10.619], [1.788, 6.072, 20.862], [3.418, 9.474, 7.641], [4.104, 3.213, 13.013], [8.483, 7.932, 8.586], [0.844, 1.124, 15.294], [4.455, 5.193, 6.09], [5.246, 6.572, 5.728], [1.819, 4.564, 6.454], [0.979, 2.497, 16.028], [4.248, 5.209, 7.748], [5.458, 10.22, 12.333], [1.492, 2.565, 9.939], [1.676, 3.832, 13.366], [2.425, 3.483, 10.884], [0.328, 7.123, 9.05], [3.266, 7.572, 10.559], [6.268, 7.524, 13.276], [5.05, 5.423, 10.159], [0.644, 3.569, 8.959], [4.739, 2.2, 7.804], [10.146, 8.079, 6.676], [4.772, 8.794, 7.065], [8.6, 5.969, 12.153], [6.522, 4.073, 8.139], [7.016, 1.912, 6.527], [3.622, 9.763, 9.244], [6.17, 6.789, 8.186], [6.507, 10.296, 11.068], [5.922, 2.996, 7.048], [5.887, 7.631, 6.812], [7.702, 0.725, 10.469], [8.675, 8.676, 7.16], [10.341, 10.199, 12.662], [8.685, 10.321, 7.209], [0.57, 1.624, 10.864], [0.257, 4.085, 6.351], [2.465, 3.141, 6.976], [6.863, 10.698, 17.591], [2.119, 8.528, 7.494], [7.323, 1.287, 8.975], [10.026, 3.853, 7.805], [3.101, 0.407, 6.908], [5.366, 3.873, 5.788], [4.224, 6.419, 11.168], [0.922, 7.451, 7.557], [7.882, 3.099, 12.606], [7.701, 2.02, 11.455], [9.201, 5.213, 8.205], [2.907, 3.999, 12.326], [5.412, 7.071, 12.012], [3.167, 1.871, 7.656], [7.318, 8.254, 6.322], [9.886, 2.676, 23.313], [8.532, 9.68, 24.774], [3.281, 6.175, 24.783], [8.531, 6.175, 24.775], [9.899, 6.174, 23.306], [7.23, 4.423, 24.412], [9.899, 9.677, 23.305], [9.656, 6.218, 21.236], [2.688, 6.168, 16.616], [9.397, 4.166, 19.017], [1.984, 7.925, 24.413], [7.236, 7.926, 24.405], [1.847, 2.523, 20.836], [8.473, 0.94, 22.823], [6.082, 2.678, 24.841], [2.825, 4.409, 20.643], [3.68, 7.846, 17.156], [3.223, 4.418, 22.832], [9.977, 5.662, 13.008], [1.977, 0.928, 24.42], [7.615, 6.526, 19.925], [9.786, 8.624, 16.034], [5.145, 6.004, 17.169], [5.358, 1.061, 13.164], [3.436, 4.5, 17.308], [0.829, 2.676, 24.843], [5.752, 4.423, 23.028], [9.14, 4.269, 16.955], [3.301, 0.694, 20.619], [4.647, 6.176, 23.311], [0.503, 4.423, 23.03], [6.091, 6.181, 24.833], [2.577, 2.727, 16.406], [9.484, 2.725, 21.104], [3.235, 7.928, 22.829], [5.751, 0.93, 23.029], [4.635, 2.677, 23.32], [2.187, 0.871, 18.661], [0.754, 9.873, 19.012], [4.404, 6.305, 21.253], [6.092, 9.674, 24.835], [4.892, 4.106, 15.446], [5.762, 7.927, 23.017], [1.86, 4.069, 18.762], [7.23, 0.928, 24.412], [6.902, 1.763, 20.04], [4.646, 9.677, 23.313], [0.432, 2.752, 19.377], [3.273, 2.679, 24.801], [8.76, 7.946, 20.599], [8.474, 4.417, 22.824], [8.435, 4.686, 20.656], [0.84, 6.179, 24.837], [4.723, 0.238, 19.03], [3.28, 9.679, 24.785], [4.442, 2.58, 20.973], [0.503, 0.93, 23.03], [3.222, 0.939, 22.834], [2.852, 7.695, 20.872], [5.326, 1.574, 15.737], [1.978, 4.423, 24.419], [8.523, 2.678, 24.792], [7.28, 9.595, 19.97], [0.514, 7.926, 23.02], [1.853, 9.567, 20.576], [8.486, 7.928, 22.819], [8.481, 0.853, 20.677], [3.802, 1.04, 17.227], [9.665, 9.705, 21.203], [0.839, 9.673, 24.836], [9.93, 0.891, 19.237], [4.802, 2.663, 18.109], [9.802, 10.267, 14.66], [8.033, 0.799, 15.082], [6.082, 9.113, 13.379], [5.243, 2.538, 14.146], [5.564, 6.415, 19.359], [1.519, 8.519, 17.623], [7.703, 2.839, 17.064], [4.306, 9.625, 21.28], [3.703, 9.745, 16.532], [4.149, 4.75, 19.204], [5.692, 8.399, 18.17], [6.548, 4.34, 19.986], [9.87, 8.275, 18.91], [10.464, 7.645, 17.236], [7.768, 4.598, 12.0], [10.197, 5.973, 17.194], [3.537, 7.546, 19.057], [0.018, 4.125, 13.594], [0.106, 3.832, 15.366], [10.574, 2.616, 17.364], [5.633, 2.892, 19.64], [6.015, 5.453, 15.698], [7.077, 1.402, 16.338]]}, "notes_on_the_results": {"known_limit": "Where our DFT code holds a lanthanide's 4f shell in the core, it uses pslibrary's PAW files with an added f projector. That projector was set by agreement with VASP, so a repeat in VASP isn't wholly independent. "}, "run_times": ["melt and quench of 2 cells with the learned potential PET-MAD, 64 runs (167 atoms): 2,056 to 4,812 s each on 4 vCPUs (AMD EPYC, Intel Xeon).", "r²SCAN relaxation in our DFT code, 127 runs (167 atoms): 103 to 2,742 s each on 16 vCPUs (AMD EPYC, Intel Xeon).", "HSE06 single point in our DFT code, 4 runs (167 atoms): 572 to 2,752 s each on 16 vCPUs (AMD EPYC, Intel Xeon)."]}